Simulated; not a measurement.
{"formula": "Zr4Se5S", "space_group": "C2/m", "property": "orbital make-up of the electronic states", "method": {"name": "r²SCAN, with Löwdin's projections of the states", "program": "our DFT code", "known_error": "In our tests on 61 crystals, our DFT code and VASP agreed within 0.05 eV on a centre and 1 point on a share nine times in ten, but another choice of orbitals often changes a share by 10 to 60% of itself, and typically moves a centre by 0.1 eV, or by 0.3 for an early metal's d and 0.7 for a metal's p."}, "notes": ["Our DFT code projects the states on free atoms' orbitals, made orthogonal by Löwdin's method, and our own script averages over energy, so counts and shares are approximate.", "A shell's centre is the mean energy of the middle 80% of its filled states, over all its element's atoms, and its marks are the means around their 10% and 90% points. Its count includes its share of the bonds, so a formally empty shell has one too.", "Energies are from the Fermi level, and states are counted down to −17 eV. A shell may have gaps between its marks, so its centre is a mean and needn't be a level. Weight in a distant band can pull a mark far out, and the centre too.", "Densities of states are of both spins, and are converged to about 5%, except beside narrow peaks and in dips. Those at the Fermi level are averaged over about 0.1 eV, so beside a steep edge they take in its tail.", "The rest of the states lies in shells that aren't named, such as most elements' outer s, or in no orbital, as between the atoms. Most metals' empty p shells aren't projected on, so their neighbours' counts and shares take in part of that weight.", "These states are calculated without spin–orbit coupling, which would split Se 4p."], "values": {"filled_shells": {"Zr 4d": {"electrons_per_atom": 3.0, "centre_eV": -3.47, "lower_mark_eV": null, "upper_mark_eV": -0.5}, "Se 4p": {"electrons_per_atom": 4.5, "centre_eV": -3.39, "lower_mark_eV": -4.9, "upper_mark_eV": -1.6}, "S 3p": {"electrons_per_atom": 4.4, "centre_eV": -6.51, "lower_mark_eV": -7.1, "upper_mark_eV": -4.8}}, "states_at_the_fermi_level_per_eV_per_atom": 0.24, "mean_states_per_eV_per_atom_in_ranges_from_the_fermi_level": {"−1.5 to 0 eV": 0.31, "−0.3 to 0 eV": 0.3, "0 to 0.3 eV": 0.26, "0 to 1.5 eV": 0.51}, "shares_at_the_fermi_level_percent": {"Zr 4d": 73, "Se 4p": 21, "S 3p": 1, "the rest": 6}, "states_at_the_fermi_level_per_eV_per_atom_of_its_element": {"Zr 4d": 0.44, "Se 4p": 0.1, "S 3p": 0.018}}, "structure": {"cell": {"a": 16.512, "b": 3.777, "c": 7.512, "beta": 102.34}, "sites": [["Zr", "4i", 0.1565, 0, 0.5796], ["Zr", "4i", 0.5001, 0, 0.7293], ["Se", "2a", 0, 0, 0], ["Se", "4i", 0.3291, 0, 0.6763], ["Se", "4i", 0.3345, 0, 0.166], ["S", "2c", 0, 0, 0.5]], "relaxed_in": "r²SCAN", "starting_structure": "a calculated one from the Alexandria database"}, "ground_state": {"method": "r²SCAN", "program": "our DFT code", "energy_above_hull_meV_per_atom": 48, "magnetic_order": "none"}, "notes_on_the_results": {"notes": ["Part of Zr 4d lies far down, among the s bands, which pull its lower mark down to −9.5 eV, so that isn't given as a value.", "Within 1.5 eV of the Fermi level the density of states, per eV and atom and averaged over about 0.1 eV, is highest (1.35) at the upper end of that range. Within 1.5 eV of the Fermi level it is lowest (0.23) at −0.95 eV."]}, "run_times": {"this_property": ["Our DFT code, r²SCAN single point with density of states (10 atoms, 500 k-points, 2,916-point k-mesh for the density of states): 82 s on 16 vCPUs (AMD EPYC)."]}}